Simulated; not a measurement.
{"formula": "SrSc2O4", "space_group": "Cmcm", "property": "refractive index and optical absorption", "method": {"name": "r²SCAN by independent particles, moved to HSE06's gap, without excitons, local fields, phonons or spin–orbit coupling", "program": "dft", "known_error": "In our tests on 54 crystals with direct gaps over 1.2 eV, it missed the refractive index measured below the gap by 3% on average, while Abbe numbers were about a quarter too high, and absorption near the edge was often only half the measured."}, "notes": ["Coordinates of k are in the reciprocal axes of the conventional cell.", "The remaining notes are on the crystal's structure and ground state.", "The gap in r²SCAN is typically 20 to 30% too narrow, by our tests."], "caution": "The crystal's structure or ground state is in some doubt; see the notes after the results.", "values": {"refractive_index_at_long_wavelengths": 1.97, "electronic_permittivity": 3.89, "refractive_index_at_589_nm": 2.01, "refractive_index_at_589_nm_by_polarisation": {"along a": 2.02, "along b": 2.0, "along c": 2.0}, "birefringence_at_long_wavelengths": 0.022, "birefringence_at_589_nm": 0.025, "abbe_number": 39, "onset_of_direct_absorption_at_1_per_μm_eV": 5.15, "onset_above_band_gap_eV": 0.69, "onset_of_direct_absorption_at_10_per_μm_eV": 5.88, "direct_absorption_at_589_nm_per_μm": 0, "efficiency_of_an_ideal_solar_cell_0.5_μm_thick_by_direct_absorption_percent": 0.0}, "structure": {"cell": {"a": 3.179, "b": 10.447, "c": 10.6}, "sites": [["Sr", "4c", 0, 0.1115, 0.25], ["Sc", "8f", 0, 0.3649, 0.0706], ["O", "4a", 0, 0, 0], ["O", "4c", 0, 0.4355, 0.25], ["O", "8f", 0, 0.2629, 0.6045]], "relaxed_in": "r²SCAN", "starting_structure": "a calculated one from the Materials Project"}, "ground_state": {"method": "r²SCAN", "program": "dft", "energy_above_hull_meV_per_atom": 32, "magnetic_order": "none"}, "notes_on_the_results": {"notes": ["Every transition is moved up by 1.16 eV, which makes the least direct gap 4.57 eV, as in HSE06. The band gap in HSE06 is 4.47 eV, and without phonons nothing is absorbed between the two.", "The transition across r²SCAN's least direct gap, at the zone-boundary point k = (0, 1, 0), is forbidden or nearly so: its Kane energy 2|p|²/m is under 0.01 eV. The first transition at that point whose mean Kane energy is 1 eV or more lies 0.88 eV higher.", "Direct absorption that is under 1 per μm, but can still matter in a thick piece, begins at the least direct gap of 4.57 eV.", "Some polarisation reaches 1 per μm at 4.91 eV, and at 5.49 eV all of them do, a spread of 0.58 eV. By axis, it is first reached at 4.91 eV along a, 5.41 eV along b and 5.49 eV along c.", "Up to 12 eV, the mean ε₂, smoothed, has peaks of 5.4 at 7.3 eV, 6.4 at 9.3 eV and 5.8 at 10.3 eV.", "The onsets share the error of HSE06's gap. In our tests on crystals other than halides to which it gave 4 to 6 eV, HSE06 missed 14 measured band gaps by 0.4 eV on average, nearly always too narrow, and 28 edges of absorption by as much, either way.", "The remaining notes are on the crystal's structure and ground state.", "The crystal lies 32 meV per atom above another structure of this formula, one from the Materials Project in space group Pnma."]}, "run_times": {"this_property": ["HSE06 single point with band energies (14 atoms, 48 k-points, bands at 1 k-point): 12 s on 16 vCPUs (AMD EPYC).", "r²SCAN single point with independent-particle optics, 2 runs (14 atoms, 96 k-points): 15 s (1 k-point for the optics, 52 empty bands) and 3.1 min (70 empty bands) on 4 vCPUs (AMD EPYC).", "Together these used 17 vCPU-minutes."]}}